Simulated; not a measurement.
{"formula": "CaAu2Zn6", "space_group": "P4/mmm", "property": "electric field gradients and quadrupole couplings", "method": {"name": "r²SCAN", "program": "dft", "known_error": "These runs use's own PAW data, which differ from the ground state's."}, "notes": ["The gradients are for atoms at rest. Vzz is the tensor's principal value of largest size. A coupling is the size of eQVzz/h, for the isotope's tabulated quadrupole moment Q (Stone, IAEA, INDC(NDS)-0833, 2021). A site's number counts its element's sites in the structure's order.", "Spin–orbit coupling is left out, which can move the gradients at and beside Au. In our tests it moved some heavy elements' by next to nothing, and Bi's in Bi₂Se₃ by over half."], "caution": "Some of these results are doubtful; see the notes after them.", "structure": {"cell": {"a": 4.017, "c": 9.639}, "sites": [["Ca", "1a", 0, 0, 0], ["Au", "2h", 0.5, 0.5, 0.1416], ["Zn", "1b", 0, 0, 0.5], ["Zn", "1d", 0.5, 0.5, 0.5], ["Zn", "4i", 0, 0.5, 0.3158]], "relaxed_in": "r²SCAN", "starting_structure": "a calculated one from the Alexandria database"}, "values": {"sites": {"Ca": {"Vzz_1e21_V_per_m2": 2.46, "asymmetry": 0.0, "isotope": "43Ca", "quadrupole_coupling_size_MHz": 2.42, "highest_NQR_line_MHz": 0.519}, "Au": {"Vzz_1e21_V_per_m2": -17.8, "asymmetry": 0.0, "Vzz_axis": "along c (towards a neighbouring Au)", "isotope": "197Au", "quadrupole_coupling_size_MHz": 235, "highest_NQR_line_MHz": 118}, "Zn1": {"Vzz_1e21_V_per_m2": null}, "Zn2": {"Vzz_1e21_V_per_m2": 2.49, "asymmetry": 0.0, "isotope": "67Zn", "quadrupole_coupling_size_MHz": 7.36, "highest_NQR_line_MHz": 2.21}, "Zn3": {"Vzz_1e21_V_per_m2": 1.82, "asymmetry": 0.82, "isotope": "67Zn", "quadrupole_coupling_size_MHz": 5.38, "highest_NQR_line_MHz": 1.47}}}, "ground_state": {"method": "r²SCAN", "program": "dft", "energy_above_hull_meV_per_atom": 62, "magnetic_order": "none"}, "notes_on_the_results": {"notes": ["In 10²¹ V/m², Vzz comes out as −0.03 (asymmetry 0.00) at Zn1. That isn't given as a value, since it changes much with the k-points.", "By Löwdin's projections in the DFT code, Au's d orbitals hold 9.74 electrons, and dxy + dx²−y² − (dxz + dyz)/2 − dz² is +0.02, with z along the axis of Vzz. These counts move charge from anions to cations, so they compare only between sites with like neighbours, and to about 0.03 electron. A positive imbalance makes Vzz more positive, but uneven p orbitals, which aren't counted, often outweigh it.", "The gradient at Au is less sure than the known error says. Those of linear gold(I) were 11 to 38% too small, and those of square-planar gold(III) up to 1.9 mm/s off, most of all where the measured one is near zero.", "At Ca, Zn2 and Zn3, a coarser mesh of k-points may change the gradient by up to a quarter, or by 0.04 × 10²¹ V/m² where it is small.", "Where the asymmetry is near 1, Vzz's sign and axis say little."]}, "run_times": {"this_property": ["r²SCAN single point with electric field gradients (9 atoms, 2,400 k-points): 29 s on 4 vCPUs (Intel Xeon).", "r²SCAN single point with electric field gradients on a coarser k-mesh as a check (9 atoms, 1,210 k-points): 32 s on 4 vCPUs (Intel Xeon).", "r²SCAN single point (9 atoms, 576 k-points): 27 s on 4 vCPUs (AMD EPYC).", "Together these used 5.9 vCPU-minutes."]}}